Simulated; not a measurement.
{"series": "The ions of M(NH2)2(NMe2), in the gas", "what_changes": "the central atom, M", "about": "These values are gathered from the members' own records, and the series may have further members that aren't given here. A pair of members is compared in the methods that have both. The methods disagree on it if two put it in opposite orders, each by more than any stated margin, and it's otherwise too close to tell if one is within that margin. Signs are counted likewise. A percentage is null where the mean size is within the margin. Agreement between methods doesn't show that they're right.", "quantities": [{"quantity": "the vertical ionisation energy, in eV", "methods_and_checks": ["Single points in PySCF, in a triple-zeta basis with diffuse functions (quadruple zeta for CCSD(T)), on ωB97X-D3(BJ) structures, with a shared spin–orbit shift and, unless the value is vertical, zero-point energy. A member may never have been made. The check that follows covers only the members that are marked as within it. On 24 measured vertical ionisation energies of transition metals' compounds (d⁰ and d¹⁰ halides and oxides, metallocenes and two carbonyls), ωB97M-V is off by a mean of 0.22 eV (2.3%), which passes the limit of 5% that was set beforehand, as do its trends."], "members": [{"member": "Ti(NH2)2(NMe2)", "ωB97M-V": 6.34, "PBE0-D3(BJ)": 6.19, "r²SCAN-D4": 5.95, "B2GP-PLYP-D3(BJ)": 5.93, "CCSD(T)": 6.08}, {"member": "Zr(NH2)2(NMe2)", "ωB97M-V": 5.56, "PBE0-D3(BJ)": 5.57, "r²SCAN-D4": 5.56, "B2GP-PLYP-D3(BJ)": 5.52, "CCSD(T)": 5.61}, {"member": "Hf(NH2)2(NMe2)", "ωB97M-V": 5.72, "PBE0-D3(BJ)": 5.76, "r²SCAN-D4": 5.82, "B2GP-PLYP-D3(BJ)": 5.68, "CCSD(T)": 5.73}], "agreement": {"margin": 0.05, "all methods": {"on_each_member's_sign": {"agree": 3, "disagree": 0}, "on_each_pair's_order": {"agree": 3, "disagree": 0}}, "PBE0-D3(BJ) against ωB97M-V": {"on_each_member's_sign": {"agree": 3, "disagree": 0}, "on_each_pair's_order": {"agree": 3, "disagree": 0}, "mean_difference": -0.0333, "mean_absolute_difference_as_percent_of_the_mean_size": 1.1, "mean_absolute_difference_in_changes_between_members_as_percent_of_their_mean_size": 24.4}, "r²SCAN-D4 against ωB97M-V": {"on_each_member's_sign": {"agree": 3, "disagree": 0}, "on_each_pair's_order": {"agree": 3, "disagree": 0}, "mean_difference": -0.0967, "mean_absolute_difference_as_percent_of_the_mean_size": 2.8, "mean_absolute_difference_in_changes_between_members_as_percent_of_their_mean_size": 62.8}, "B2GP-PLYP-D3(BJ) against ωB97M-V": {"on_each_member's_sign": {"agree": 3, "disagree": 0}, "on_each_pair's_order": {"agree": 3, "disagree": 0}, "mean_difference": -0.163, "mean_absolute_difference_as_percent_of_the_mean_size": 2.8, "mean_absolute_difference_in_changes_between_members_as_percent_of_their_mean_size": 47.4}, "CCSD(T) against ωB97M-V": {"on_each_member's_sign": {"agree": 3, "disagree": 0}, "on_each_pair's_order": {"agree": 3, "disagree": 0}, "mean_difference": -0.0667, "mean_absolute_difference_as_percent_of_the_mean_size": 1.8, "mean_absolute_difference_in_changes_between_members_as_percent_of_their_mean_size": 39.7}}}, {"quantity": "the adiabatic ionisation energy, in eV", "methods_and_checks": ["Single points in PySCF, in a triple-zeta basis with diffuse functions (quadruple zeta for CCSD(T)), on ωB97X-D3(BJ) structures, with a shared spin–orbit shift and, unless the value is vertical, zero-point energy. A member may never have been made. Each ion has the lowest form that any start reached. Other isomers weren't searched for, and may lie lower. The check that follows covers only the members that are marked as within it. On 23 measured adiabatic ionisation energies of transition metals' compounds (small oxides, carbonyls, Cp compounds and three monofluorides), ωB97M-V is off by a mean of 0.22 eV (2.9%), which passes the limit of 5% that was set beforehand, as do its trends."], "members": [{"member": "Ti(NH2)2(NMe2)", "ωB97M-V": 6.17, "PBE0-D3(BJ)": 6.04, "r²SCAN-D4": 5.87, "B2GP-PLYP-D3(BJ)": 5.86, "CCSD(T)": 6.01}, {"member": "Zr(NH2)2(NMe2)", "ωB97M-V": 5.5, "PBE0-D3(BJ)": 5.5, "r²SCAN-D4": 5.53, "B2GP-PLYP-D3(BJ)": 5.48, "CCSD(T)": 5.57}, {"member": "Hf(NH2)2(NMe2)", "ωB97M-V": 5.57, "PBE0-D3(BJ)": 5.59, "r²SCAN-D4": 5.64, "B2GP-PLYP-D3(BJ)": 5.55, "CCSD(T)": 5.64}], "agreement": {"margin": 0.05, "all methods": {"on_each_member's_sign": {"agree": 3, "disagree": 0}, "on_each_pair's_order": {"agree": 3, "disagree": 0}}, "PBE0-D3(BJ) against ωB97M-V": {"on_each_member's_sign": {"agree": 3, "disagree": 0}, "on_each_pair's_order": {"agree": 3, "disagree": 0}, "mean_difference": -0.0367, "mean_absolute_difference_as_percent_of_the_mean_size": 0.9, "mean_absolute_difference_in_changes_between_members_as_percent_of_their_mean_size": 22.4}, "r²SCAN-D4 against ωB97M-V": {"on_each_member's_sign": {"agree": 3, "disagree": 0}, "on_each_pair's_order": {"agree": 3, "disagree": 0}, "mean_difference": -0.0667, "mean_absolute_difference_as_percent_of_the_mean_size": 2.3, "mean_absolute_difference_in_changes_between_members_as_percent_of_their_mean_size": 55.2}, "B2GP-PLYP-D3(BJ) against ωB97M-V": {"on_each_member's_sign": {"agree": 3, "disagree": 0}, "on_each_pair's_order": {"agree": 3, "disagree": 0}, "mean_difference": -0.117, "mean_absolute_difference_as_percent_of_the_mean_size": 2.0, "mean_absolute_difference_in_changes_between_members_as_percent_of_their_mean_size": 43.3}, "CCSD(T) against ωB97M-V": {"on_each_member's_sign": {"agree": 3, "disagree": 0}, "on_each_pair's_order": {"agree": 3, "disagree": 0}, "mean_difference": -0.00667, "mean_absolute_difference_as_percent_of_the_mean_size": 1.7, "mean_absolute_difference_in_changes_between_members_as_percent_of_their_mean_size": 34.3}}}, {"quantity": "the adiabatic electron affinity, in eV", "methods_and_checks": ["Single points in PySCF, in a triple-zeta basis with diffuse functions (quadruple zeta for CCSD(T)), on ωB97X-D3(BJ) structures, with a shared spin–orbit shift and, unless the value is vertical, zero-point energy. A member may never have been made. Each ion has the lowest form that any start reached. Other isomers weren't searched for, and may lie lower. The check that follows covers only the members that are marked as within it. On 36 measured adiabatic electron affinities of transition metals' compounds (mostly oxides and carbonyls, with only two halides), ωB97M-V is off by a mean of 0.20 eV (9.8%), which passes the limit of 12% that was set beforehand, as do its trends."], "members": [{"member": "Ti(NH2)2(NMe2)", "note": "In ωB97M-V the anion lies above the neutral and a free electron, so it's at best metastable. The methods disagree on the spin of Ti(NH2)2(NMe2)⁻: the triplet is lower in PBE0-D3(BJ) and B2GP-PLYP-D3(BJ), by up to 0.10 eV. The relaxed Ti(NH2)2(NMe2)⁻ is taken as the singlet in every method. In ωB97M-V, Ti(NH2)2(NMe2)⁻ is a mixture of spins (⟨S²⟩ is 0.36, against 0.00 for a pure singlet), and no energy is corrected for that.", "ωB97M-V": -0.08, "PBE0-D3(BJ)": -0.17, "r²SCAN-D4": -0.11, "B2GP-PLYP-D3(BJ)": -0.2, "CCSD(T)": -0.05}, {"member": "Zr(NH2)2(NMe2)", "ωB97M-V": 0.1, "PBE0-D3(BJ)": 0.03, "r²SCAN-D4": 0.01, "B2GP-PLYP-D3(BJ)": 0.2, "CCSD(T)": 0.31}, {"member": "Hf(NH2)2(NMe2)", "ωB97M-V": 0.21, "PBE0-D3(BJ)": 0.15, "r²SCAN-D4": 0.1, "B2GP-PLYP-D3(BJ)": 0.3, "CCSD(T)": 0.41}], "agreement": {"margin": 0.05, "all methods": {"on_each_member's_sign": {"agree": 1, "disagree": 0, "too_close_to_tell": 2}, "on_each_pair's_order": {"agree": 3, "disagree": 0}}, "PBE0-D3(BJ) against ωB97M-V": {"on_each_member's_sign": {"agree": 2, "disagree": 0, "too_close_to_tell": 1}, "on_each_pair's_order": {"agree": 3, "disagree": 0}, "mean_difference": -0.0733, "mean_absolute_difference_as_percent_of_the_mean_size": 56.4, "mean_absolute_difference_in_changes_between_members_as_percent_of_their_mean_size": 10.3}, "r²SCAN-D4 against ωB97M-V": {"on_each_member's_sign": {"agree": 2, "disagree": 0, "too_close_to_tell": 1}, "on_each_pair's_order": {"agree": 3, "disagree": 0}, "mean_difference": -0.0767, "mean_absolute_difference_as_percent_of_the_mean_size": 59.0, "mean_absolute_difference_in_changes_between_members_as_percent_of_their_mean_size": 27.6}, "B2GP-PLYP-D3(BJ) against ωB97M-V": {"on_each_member's_sign": {"agree": 3, "disagree": 0}, "on_each_pair's_order": {"agree": 3, "disagree": 0}, "mean_difference": 0.0233, "mean_absolute_difference_as_percent_of_the_mean_size": 79.5, "mean_absolute_difference_in_changes_between_members_as_percent_of_their_mean_size": 75.9}, "CCSD(T) against ωB97M-V": {"on_each_member's_sign": {"agree": 2, "disagree": 0, "too_close_to_tell": 1}, "on_each_pair's_order": {"agree": 3, "disagree": 0}, "mean_difference": 0.147, "mean_absolute_difference_as_percent_of_the_mean_size": 112.8, "mean_absolute_difference_in_changes_between_members_as_percent_of_their_mean_size": 62.1}}}, {"quantity": "the peak of the total cross section for ionisation by electrons, in Å²", "methods_and_checks": ["The binary-encounter-Bethe (BEB) model, on PySCF's Hartree–Fock orbitals with its threshold moved to DFT's ionisation energy, or on G₀W₀'s levels from ωB97X-D3(BJ). Both have core potentials beyond Ne. On 1 measured peak cross section of a transition metal's compound, BEB on Hartree–Fock's levels is off by 0.30 Å² (2.0%), but that is too few to judge."], "members": [{"member": "Ti(NH2)2(NMe2)", "BEB on Hartree–Fock's levels": 16.8, "BEB on G₀W₀'s levels": 19.1}, {"member": "Zr(NH2)2(NMe2)", "BEB on Hartree–Fock's levels": 18.2, "BEB on G₀W₀'s levels": 20.8}, {"member": "Hf(NH2)2(NMe2)", "BEB on Hartree–Fock's levels": 18.0, "BEB on G₀W₀'s levels": 20.5}], "agreement": {"BEB on G₀W₀'s levels against BEB on Hartree–Fock's levels": {"on_each_member's_sign": {"agree": 3, "disagree": 0}, "on_each_pair's_order": {"agree": 3, "disagree": 0}, "mean_difference": 2.47, "mean_absolute_difference_as_percent_of_the_mean_size": 14.0, "mean_absolute_difference_in_changes_between_members_as_percent_of_their_mean_size": 21.4}}}, {"quantity": "the mean static electronic polarisability, in Å³", "methods_and_checks": ["ωB97M-V without its VV10 term, in PySCF, with all electrons in x2c-TZVPPall and diffuse functions. The polarisability is the electronic part alone, from the dipole in small static fields. The check that follows covers only the members that are marked as within it. On 16 measured polarisabilities (of hydrides, halides, three metallocenes and OsO4), ωB97M-V is off by a mean of 0.31 Å³ (3.6%), which passes the limit of 6% that was set beforehand, as do its trends."], "members": [{"member": "Ti(NH2)2(NMe2)", "ωB97M-V": 14.2}, {"member": "Zr(NH2)2(NMe2)", "ωB97M-V": 16.7}, {"member": "Hf(NH2)2(NMe2)", "ωB97M-V": 16.4}]}]}